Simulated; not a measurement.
{"formula": "MgZn3S4", "space_group": "P-43m", "property": "surface energy and band edges", "of": {"face": "(1 1 0)", "terminations": ["Zn2S2, with MgZnS2 at 1.93 Å beneath it as cut", "MgZnS2, with Zn2S2 at 1.93 Å beneath it as cut"]}, "method": {"name": "r²SCAN on a slab, with HSE06 for the band edges that are marked so", "program": "dft", "known_error": "In our tests on ten faces, ionisation energies were on average 0.4 eV off in HSE06 and 0.8 in r²SCAN, and up to 1.1 and 1.7 too low (MgO), and seven faces' affinities 0.3 and 0.4 eV off on average, and up to 0.9 and 1.2; the surface energy is untested."}, "notes": ["The cut breaks 7.1 Zn–S (2.34 Å) and 2.4 Mg–S (2.42 Å) bonds per nm², for the two new faces together.", "The slab's two sides differ, so its energy and stress are their means, and any pair of numbers is in the order of the terminations.", "The slab is bare and stoichiometric. A learned potential (PET-OMat) chose its cut and starting positions, from which r²SCAN relaxed it, with its middle held. A reconstruction may have been missed.", "The remaining notes are on the crystal's structure and ground state.", "The gap in r²SCAN is typically 20 to 30% too narrow, by our tests."], "structure": {"cell": {"a": 5.458}, "sites": [["Mg", "1a", 0, 0, 0], ["Zn", "3c", 0, 0.5, 0.5], ["S", "4e", 0.2562, 0.2562, 0.2562]], "relaxed_in": "r²SCAN", "starting_structure": "a calculated one from the Materials Project", "slab": {"atoms": 40, "thickness_A": 19.3, "surface_cell": {"a": 5.46, "b": 7.72, "gamma": 90.0}}}, "values": {"mean_surface_energy_J_per_m2": 0.57, "ionisation_energy_eV": [6.64, 6.26], "electron_affinity_eV": [3.7, 3.32], "ionisation_energy_hse06_eV": [7.08, 6.71], "electron_affinity_hse06_eV": [3.5, 3.14], "mean_tensile_surface_stress_averaged_over_directions_N_per_m": 0.2, "outer_atoms_move_out_from_slab_middle_A": [{"S": 0.12, "Zn": -0.44}, {"Mg": -0.33, "Zn": -0.44, "S": 0.11}]}, "ground_state": {"method": "r²SCAN", "program": "dft", "energy_above_hull_meV_per_atom": 19, "magnetic_order": "none"}, "run_times": {"this_property": ["The learned potential PET-OMat, first guess at the structure, which DFT may not use (8 atoms): 9 s on 4 vCPUs (Intel Xeon).", "The learned potential PET-OMat, screening and relaxations of candidate slabs, 3 runs (at most 128 atoms): from 34 s (1 face) to 2.3 min (9 faces) on 16 vCPUs (AMD EPYC), summing to 3.9 min.", "r²SCAN single point, 5 runs (cell with vacuum): from 20 s (40 atoms, 12 k-points) to 44 s (64 atoms, 8 k-points) on 16 vCPUs (AMD EPYC), summing to 2.7 min.", "r²SCAN single point, 9 runs: from 8 s (8 atoms, 80 k-points) to 31 s (24 atoms, 12 k-points, cell with vacuum) on 4 vCPUs (AMD EPYC), summing to 2.5 min.", "r²SCAN relaxation in a fixed cell, 6 runs (cell with vacuum): from 8 s (24 atoms, 9 k-points, 3 steps) to 50 s (64 atoms, 6 k-points, 5 steps) on 16 vCPUs (AMD EPYC), summing to 2.5 min.", "r²SCAN single point with band energies, 3 runs (cell with vacuum): from 31 s (32 atoms, 16 k-points, bands at 20 k-points) to 2.0 min (64 atoms, 8 k-points, bands at 22 k-points) on 16 vCPUs (AMD EPYC), summing to 3.1 min.", "r²SCAN single point with band energies (8 atoms, 54 k-points, bands at 1 k-point): 6 s on 4 vCPUs (AMD EPYC).", "HSE06 single point with band energies (8 atoms, 54 k-points, bands at 1 k-point): 15 s on 16 vCPUs (AMD EPYC).", "HSE06 single point, 3 runs (cell with vacuum): from 2.1 min (24 atoms, 9 k-points) to 3.8 min (40 atoms, 3 k-points) on 16 vCPUs (AMD EPYC), summing to 8.7 min.", "Together these used 5.8 vCPU-hours.", "These runs were for 3 cuts of its faces together."]}}